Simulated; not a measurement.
{"formula": "CrMnAs", "space_group": "F-43m", "property": "relaxed structure and formation energy", "method": {"name": "r²SCAN", "program": "dft", "known_error": "On magnetic metals in our tests, it missed measured formation enthalpies by 0.08 eV per atom and volumes by 2% on average. Its competing phases and elements may have used any of our builds. Put on one zero, their energies agreed within 0.13 meV per atom in nine of ten, but about one magnetic run in fifty ended in another state."}, "notes": ["A learned potential took the relaxation's first steps, and DFT finished it. No distortion of lower symmetry was looked for, except any that an order of spins or orbitals brings, so the crystal may be unstable against one.", "The hull is built from a list of measured and predicted phases of these elements, in the same method. Most of those were relaxed by a learned potential and then loosely by DFT, which in a few left the potential's cell as it was.", "In our tests the cohesive energies of 22 transition metals missed by 0.4 eV per atom on average, and a compound carries its elements' errors in proportion.", "The states at the Fermi level are averaged over about 0.1 eV.", "r²SCAN puts the magnetic metals Cr, Fe and Co too low in energy beside many of their compounds, so one that has been made can seem unstable, most of all where that element is among its competing phases. In our tests, the formation energies of CoSb, Co₂P, Zr₂Co, HfCo₂, FeGe, FeSi and Cr₃Si lay about 0.1 to 0.2 eV per atom above measured ones, but those of Pt's alloys with Cr or Fe (CrPt₃, FePt, FePt₃ and Fe₃Pt) lay about as far below.", "r²SCAN can give a metal moments that are too large, or that the real one lacks, and can choose the wrong order.", "r²SCAN's large moments on Cr or Mn made several metals' volumes over 5% too large in our tests."], "structure": {"cell": {"a": 5.819}, "sites": [["Cr", "4a", 0, 0, 0], ["Mn", "4c", 0.25, 0.25, 0.25], ["As", "4b", 0.5, 0.5, 0.5]], "relaxed_in": "r²SCAN", "before_relaxation": {"source": "a calculated one from the Open Quantum Materials Database", "space_group": "F-43m", "cell": {"a": 5.466}, "sites": [["Cr", "4a", 0, 0, 0], ["Mn", "4c", 0.25, 0.25, 0.25], ["As", "4b", 0.5, 0.5, 0.5]]}}, "values": {"formation_energy_eV_per_atom": -0.186, "energy_above_hull_meV_per_atom": 143, "cohesive_energy_eV_per_atom": 3.38, "band_gap_eV": 0.0, "states_at_fermi_level_per_eV_per_atom": 0.42, "unenhanced_sommerfeld_coefficient_mJ_per_K2_per_mol_of_atoms": 0.98, "density_g_per_cm3": 6.13, "volume_Å3_per_atom": 16.42, "magnetic_order": "ferrimagnetic", "kind_of_order_is_decided_in_this_method": true, "net_moment_μB_per_formula_unit": 0.08, "dimensions_of_bonding": 3, "is_polar": false, "nearest_neighbours_Å": {"Cr–Mn": 2.52, "Mn–As": 2.52}, "neighbours": {"Cr": "4 Mn at 2.52 Å and 6 As at 2.91 Å", "Mn": "4 Cr at 2.52 Å and 4 As at 2.52 Å [MnAs₄ tetrahedron]", "As": "4 Mn at 2.52 Å and 6 Cr at 2.91 Å"}, "lowest_mixture_of_other_formulas": [{"formula": "Mn3As2", "space_group": "Ibam", "share_of_atoms": 0.556, "formation_energy_eV_per_atom": -0.43, "structure_is_from": "our own calculations"}, {"formula": "CrAs", "space_group": "P6_3/mmc", "share_of_atoms": 0.222, "formation_energy_eV_per_atom": -0.404, "structure_is_from": "the Materials Project"}, {"formula": "Cr", "share_of_atoms": 0.222}], "energy_above_that_mixture_meV_per_atom": 143}, "notes_on_the_results": {"notes": ["Through its 6 As, Cr shares faces with 4 Mn, edges with 12 Cr, and corners with 6 Cr (Cr–As–Cr 180°) and 12 Mn. Through its 4 As, Mn shares faces with 4 Cr, and corners with 12 Cr and 12 Mn (Mn–As–Mn 109°).", "The formation energy is relative to antiferromagnetic bcc Cr, antiferromagnetic δ-Mn (lower in r²SCAN than its usual form) and black As (not its usual form).", "Another structure of this formula, one from the Materials Project in space group P4/nmm, lies 115 meV per atom below the crystal. That structure has a formation energy of −0.301 eV per atom and 15.6 Å³ per atom, and is listed with 6 atoms in its primitive cell. On its own mesh of k-points, that structure's gap is zero in r²SCAN (a full calculation may find another magnetic order, and a gap that differs by about 1 eV)."]}, "run_times": {"relaxation_and_ground_state": ["The learned potential PET-OMat, first guess at the structure, which DFT may not use (3 atoms): 11 s on 4 vCPUs (Intel Xeon).", "r²SCAN single point, 3 runs (3 atoms, spin-polarised): from 18 s (6×6×6 k-mesh) to 61 s (1,024 k-points, light settings) on 4 vCPUs (Intel Xeon), summing to 2.3 min.", "r²SCAN relaxation, 6 runs: from 8 s (6 atoms, 196 k-points, spin-polarised, 2 steps) to 21 s (3 atoms, 1,024 k-points, spin-polarised, 7 steps) on 4 vCPUs (Intel Xeon), summing to 96 s.", "r²SCAN relaxation, 2 runs (spin-polarised): 13 s (3 atoms, 16×16×16 k-mesh, 5 steps) and 42 s (6 atoms, 500 k-points, 16 steps) on 16 vCPUs (Intel Xeon).", "r²SCAN single point, 20 runs: from 7 s (3 atoms, 10×10×10 k-mesh, light settings) to 75 s (12 atoms, 432 k-points, spin-polarised, light settings) on 4 vCPUs (Intel Xeon), summing to 6.8 min.", "r²SCAN single point with band energies (3 atoms, 16×16×16 k-mesh, bands at 145 k-points, spin-polarised): 28 s on 4 vCPUs (Intel Xeon).", "Together these used 60 vCPU-minutes."]}}